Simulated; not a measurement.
{"formula": "Rb2OsCl6", "space_group": "I4/mmm", "property": "Mössbauer parameters", "of": {"nucleus": "189Os"}, "method": {"name": "r²SCAN+rVV10", "program": "dft", "known_error": "These runs use the DFT code's usual PAW data, as the ground state did."}, "notes": ["The parameters are for atoms at rest. Velocities are for the γ ray of 36.2 keV. The coupling is eQVzz, for the ground level's tabulated quadrupole moment Q of +860 mb (Stone, IAEA, INDC(NDS)-0833, 2021).", "The hyperfine field rests on the calculated magnetic order, leaves out its orbital and dipolar parts, which can be as large, and isn't given as a value. It has hardly been tested at this nucleus, and may be several times off.", "The isomer shift is against a source of ¹⁸⁹Ir, from the density at the nucleus by a straight line that is fitted to the measured shifts of 5 sites. So few sites, none of them in an alloy, make the known error itself unsure, and three of them are complex ions, which we calculated in salts of our own choice. We haven't compared this nucleus's calculated couplings with measured ones.", "Spin–orbit coupling is left out, which can move the gradients at and beside Os. In our tests it moved some heavy elements' by next to nothing, and Bi's in Bi₂Se₃ by over half.", "The gradients are those of the magnetic state, whose order, uneven filling of the orbitals or slight distortion can give a site a gradient or an asymmetry that the structure's symmetry forbids.", "The gradient at Os depends on how its open d shell is filled, which spin–orbit coupling, left out here, can change. In our tests on four salts of Fe with nearly degenerate d orbitals, the splittings were mostly 1.6 to 3 times too large.", "The remaining notes are on the crystal's structure and ground state.", "The ground state's two gaps alone don't show whether spin–orbit coupling has inverted the bands.", "Without a U, the gap in r²SCAN+rVV10 of a compound with moments on an open d shell can be several times too narrow.", "With spin–orbit coupling a gap in r²SCAN+rVV10 is usually too narrow, unless the bands are inverted, so it needn't be nearer the real one than the gap without.", "The magnetic orders were compared without spin–orbit coupling, which is strong on Os, and can change which is lowest.", "r²SCAN+rVV10 can choose the wrong magnetic order, or give one to a crystal that really has none."], "caution": "The crystal's structure or ground state is in some doubt; see the notes after the results.", "values": {"sites": {"Os": {"isomer_shift_mm_per_s": 0.94, "quadrupole_coupling_mm_per_s": 24.95, "Vzz_1e21_V_per_m2": 35.0, "asymmetry": 0, "Vzz_axis": "along c (towards a neighbouring Cl)", "contact_hyperfine_field_T": null}}}, "structure": {"cell": {"a": 7.098, "c": 9.418}, "sites": [["Rb", "4d", 0, 0.5, 0.25], ["Os", "2a", 0, 0, 0], ["Cl", "4e", 0, 0, 0.2451], ["Cl", "8h", 0.2349, 0.2349, 0]], "relaxed_in": "r²SCAN+rVV10", "starting_structure": "a calculated one, made by putting other elements into a structure from the Materials Project or the Crystallography Open Database and relaxing it with the learned potential PET-OMat"}, "ground_state": {"method": "r²SCAN+rVV10", "program": "dft", "energy_above_hull_meV_per_atom": 0, "magnetic_order": "antiferromagnetic"}, "notes_on_the_results": {"notes": ["At Os the calculation gives a contact hyperfine field of size 56.1 T.", "By Löwdin's projections in the DFT code, Os's d orbitals hold 6.36 electrons, and dxy + dx²−y² − (dxz + dyz)/2 − dz² is +0.65, with z along the axis of Vzz. These counts move charge from anions to cations, so they compare only between sites with like neighbours, and to about 0.03 electron. A positive imbalance makes Vzz more positive, but uneven p orbitals, which aren't counted, often outweigh it.", "The remaining notes are on the crystal's structure and ground state.", "The crystal's relaxation began in space group Fm-3m with 9 atoms in the primitive cell, and didn't keep that symmetry.", "By the formula's charges, its Os has four 5d electrons, and in an octahedron spin–orbit coupling usually leaves such an ion with no moment (J = 0). So the real crystal may well have no moments on Os, and no order of them. In our tests K₂OsBr₆ and Ba₂YIrO₆ kept their moments even with the coupling, though both are really non-magnetic (Warzanowski et al., doi:10.1103/PhysRevB.108.125120, 2023; and Hammerath et al., arXiv:1707.06027, 2017)."]}, "run_times": {"this_property": ["r²SCAN+rVV10 single point with electric field gradients (18 atoms, 96 k-points, spin-polarised): 80 s on 4 vCPUs (Intel Xeon).", "r²SCAN+rVV10 single point (18 atoms, 96 k-points, spin-polarised): 31 s on 16 vCPUs (Intel Xeon).", "Together these used 14 vCPU-minutes."]}}